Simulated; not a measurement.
{"formula": "ZnGeAs2", "space_group": "I-42d", "property": "the gap, split-off energies, and Rashba and valley splittings of an insulator", "method": {"name": "a study of the band edges with spin–orbit coupling, starting from the crystal as relaxed in r²SCAN", "program": "dft", "settings": {"functional": "r2SCAN"}, "run_in": "r²SCAN with spin–orbit coupling", "as_run": ["The DFT code calculated the crystal again in r²SCAN with spin–orbit coupling, self-consistently and with no atom moved."], "in_general": "The DFT code finds the band edges self-consistently with spin–orbit coupling, on the ground state's structure. A Rashba or other linear coefficient is half the slope at which the spins' branches part, from where time reversal joins them. In r²SCAN, split-off energies lie typically 5% under the measurements in Carrier and Wei (arXiv:cond-mat/0403409). One giant Rashba splitting matches Sakano's photoemission (arXiv:1205.3005). The gaps are too narrow. The DFT code gives the levels and spins. Our own scripts take their differences and slopes, and take the crystal field out of a split-off energy by Hopfield's model."}, "notes": ["The DFT code calculated the crystal again in r²SCAN with spin–orbit coupling, self-consistently and with no atom moved."], "structure": {"cell": {"a": 5.672, "c": 11.203}, "sites": [["Zn", "4a", 0, 0, 0], ["Ge", "4b", 0, 0, 0.5], ["As", "8d", 0.2509, 0.25, 0.125]], "relaxed_in": "r²SCAN", "starting_structure": "a measured one from the Crystallography Open Database"}, "values": {"band_gap_with_spin–orbit_coupling_in_r²SCAN_in_eV": 0.53, "split-off_energy_of_the_valence_edge_in_r²SCAN_in_eV": 0.303, "spin_splitting_at_the_valence_edge_in_r²SCAN_in_meV": 1, "linear_coefficient_of_the_valence_edge's_spin_splitting_in_r²SCAN_in_eV_Å": 0.18, "share_of_Rashba's_pattern_in_the_valence_edge's_spins_in_r²SCAN_in_%": 0, "share_of_the_valence_edge's_spins_on_one_axis_in_r²SCAN_in_%": 50, "overall_share_of_the_valence_edge's_spins_on_one_axis_in_r²SCAN_in_%": 50, "split-off_energy_of_the_conduction_edge_in_r²SCAN_in_eV": null, "spin_splitting_at_the_conduction_edge_in_r²SCAN_in_meV": 0, "linear_coefficient_of_the_conduction_edge's_spin_splitting_in_r²SCAN_in_eV_Å": 0.04, "share_of_Rashba's_pattern_in_the_conduction_edge's_spins_in_r²SCAN_in_%": 0, "share_of_the_conduction_edge's_spins_on_one_axis_in_r²SCAN_in_%": null, "overall_share_of_the_conduction_edge's_spins_on_one_axis_in_r²SCAN_in_%": null, "valley_splitting_of_the_valence_edge_in_r²SCAN_in_meV": 0}, "notes_on_the_results": {"notes": ["Band gap with the coupling: 0.53 eV, direct, at Γ, against 0.60 eV without it.", "Without the coupling, the valence edge at Γ has three levels within 86 meV. With it, the second pair of levels there lies 60 meV lower than the first, and the third 340 meV lower. That fits one threefold level which the crystal field has split, with a split-off energy of 303 meV, though the levels' orbitals weren't examined.", "Without the coupling, the conduction edge isn't a threefold level that lies clear of the other bands, so it gets no split-off energy.", "Spins at the valence edge: the band's two branches lie 1.4 meV apart. The edge lies 0.004 Å⁻¹ from Γ, where time reversal makes them meet, and under 1 meV higher than the band there. Near Γ they part by 2αk, with a linear coefficient α of 0.18 eV Å across [0 0 1] and next to nothing along it. The spins turn the opposite way to k as k goes round the point, in Dresselhaus's pattern. Their component along any one axis makes up at most 50% of their squared length, with each direction of k weighted by its splitting squared. By the same measure, Rashba's pattern makes up 0%.", "Spins at the conduction edge: the band's two branches lie within 1 meV of each other. Near Γ they have no splitting that is linear in k, or one with a coefficient under 0.05 eV Å."]}, "run_times": {"this_calculation": ["r²SCAN+SOC single point with band energies (8 atoms, 75 k-points, with a search for the band edges over many further k-points): 88 s on 16 vCPUs (Intel Xeon)."]}}